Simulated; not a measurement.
{"formula": "AgC6F5", "space_group": "Cmcm", "property": "lattice thermal conductivity", "of": {"temperature_K": 600}, "method": {"name": "the phonons' Boltzmann equation with three-phonon, four-phonon and isotope scattering, and wave-like tunnelling between branches, on forces from r²SCAN+rVV10", "program": "The DFT code, phono3py 4.13 and FourPhonon 1.3, with our own scripts for the force constants", "known_error": "In our tests near 300 K, some in PBEsol, crystals that were too anharmonic for this method or had imaginary modes came out at 0.3 to 4 times the measured value."}, "notes": ["An element's sites are numbered in the order in which the structure lists them.", "Wavevectors q are in the reciprocal axes of the conventional cell.", "The remaining notes are on the crystal's structure and ground state.", "r²SCAN+rVV10 puts Cu's and Ag's filled d levels too high, so such a compound's gap is typically 1 to 2 eV too narrow, and can close."], "caution": "Some of these results are doubtful; see the notes after them.", "values": {"conductivity_W_per_m_K": null}, "structure": {"cell": {"a": 9.677, "b": 11.279, "c": 5.517}, "sites": [["Ag", "4a", 0, 0, 0], ["C", "4c", 0, 0.1503, 0.25], ["C", "4c", 0, 0.4008, 0.25], ["C", "8g", 0.1216, 0.2168, 0.25], ["C", "8g", 0.1239, 0.3393, 0.25], ["F", "4c", 0, 0.5186, 0.25], ["F", "8g", 0.2429, 0.3996, 0.25], ["F", "8g", 0.245, 0.1619, 0.25]], "relaxed_in": "r²SCAN+rVV10", "starting_structure": "a measured one from the Crystallography Open Database"}, "ground_state": {"method": "r²SCAN+rVV10", "program": "dft", "energy_above_hull_meV_per_atom": 391, "magnetic_order": "none"}, "notes_on_the_results": {"notes": ["The conductivity isn't settled, since the calculation gives its phonons a mean width of 14.6% of their frequencies, which is too wide for the method, whose limit is 8%. That width may be the method's error, since the crystal has stiff bonds, with phonons up to 1639 cm⁻¹, and where such bonds swing, as in a molecular ion, this method can overstate four-phonon scattering. Without four-phonon scattering, whose calculated rates are unsure once they are so high, the mean width would be 4.3%. The fitted force constants give no imaginary phonon.", "Much of the heat would pass by tunnelling between modes, which this method overestimates in a crystal of weakly bound layers, chains or molecules. The solution itself came to 0.75 W/(m K), as a mean over directions. That and the figures below may be far off, and count as no values. In our tests, crystals that were too anharmonic mostly came out at 0.4 to 0.9 times their measured conductivities, but CuI at 4 times. The force constants were fitted to the forces in 58 randomly displaced supercells, with Born charges found by perturbation theory with r²SCAN.", "By direction, the solution came to 0.91 W/(m K) along a, 0.87 along b and 0.48 along c. The lowest isn't settled, since much of it is tunnelling between modes, which this method overestimates across weakly bound layers or chains. The middle principal value, 0.87, may be too high, since 88% of it is tunnelling between modes, which this method overestimates across weakly bound chains or molecules.", "The heat capacity is 2.64 MJ/(m³ K). In displacements as large as classical thermal motion's, the cubic forces are 18% of the harmonic ones. The strongest bonds set that figure, which says little of a loosely held atom. Over all the modes, most of which carry little heat, the phonons' widths are on average 14.6% of their frequencies, and would be 4.3% without four-phonon scattering. Four-phonon collisions make 46% of the scattering of those that carry the heat.", "Half of the heat is carried by phonons below 50 cm⁻¹, and nine tenths below 159, in a spectrum that reaches 1639 and whose widest gap runs from 759 to 954. Half is carried by free paths of over 1.2 nm, in modes that hold 1.8% of the heat capacity. Half is carried by phonons that are faster than 1.4 km/s, and half by those that live longer than 0.88 ps. These medians follow whichever modes still carry the heat, so more scattering can raise them.", "By frequency, in steps of 25 cm⁻¹ from zero, the shares of the heat are 29, 21, 16, 15, 7, 2, 3, 2 and 1%, with 4% above 225. By branch, counted from the lowest at each wavevector, the first 6 carry 20, 16, 8, 5, 4 and 5%, and the other 66 together 42%.", "These are the 8 modes with the largest shares of the heat on this mesh of 270 wavevectors, each with its number of equivalent wavevectors, its frequency, speed and lifetime, and their joint share: branch 1 at q = (0, 0, 1/9), ×2, 8 cm⁻¹, 1.1 km/s, 69 ps, 6.4%; branch 2 at q = (0, 0, 1/9), ×2, 11 cm⁻¹, 1.6 km/s, 20 ps, 3.8%; branch 3 at q = (1/5, 0, 0), ×2, 21 cm⁻¹, 3.0 km/s, 2.6 ps, 1.9%; branch 1 at q = (0, 1/3, 0), ×2, 13 cm⁻¹, 1.1 km/s, 12 ps, 1.9%; branch 1 at q = (1/5, 1/3, 0), ×4, 15 cm⁻¹, 1.1 km/s, 6.5 ps, 1.6%; branch 1 at q = (1/5, 0, 0), ×2, 10 cm⁻¹, 1.4 km/s, 9.5 ps, 1.5%; branch 1 at q = (1/5, 0, 1/9), ×4, 16 cm⁻¹, 1.7 km/s, 3.6 ps, 1.5%; branch 1 at q = (0, 1/3, 1/9), ×4, 20 cm⁻¹, 1.6 km/s, 3.0 ps, 1.5%. The modes nearest Γ also stand for the longer waves that the mesh misses, so their shares, and those of the lowest frequencies, depend on the mesh. The four-phonon rates are sampled at random, so the lifetime and share of a mode that is scattered mostly that way can be far off.", "It would be 50% higher without four-phonon scattering, the same with one isotope of each element, and the same by relaxation times, which treat every collision as resisting the flow. Tunnelling between modes gives 74% of it, or 0.56 W/(m K), which is left out of the shares of the heat above. Our own correction for the longest sound waves, which phono3py's mesh samples poorly, gives 3% of the conductivity. In grains of 100 nm, whose walls scatter every phonon, it is 0.74 W/(m K), or 99% as much. Of the heat in those grains, tunnelling aside, half is carried below 54 cm⁻¹ and nine tenths below 164, and the lowest three branches carry 41%. Tunnelling isn't calculated again for the mean values without four-phonon scattering, with one isotope of each element and in grains, but is held at 0.56 W/(m K).", "By the fitted force constants, the lowest optical mode at Γ is 38 cm⁻¹, with 73% of its kinetic energy on F (36% on F2 and 25% on F1) and 27% on C (13% on C4); and the lowest mode of the waves that double the cell, at the zone-boundary point q = (1, 0, 0), is 22 cm⁻¹, moving the atoms mostly along c, with 54% of its kinetic energy on Ag, 35% on F (17% on F1 and 10% on F2) and 10% on C. Under 40 cm⁻¹ the fit can be off by tens of cm⁻¹, and can hide a weak instability.", "At 600 K its phonons are strongly damped. Heat then also shifts their frequencies, which is left out, and can change the value by a third or more. The widths and the four-phonon share may be too high, and the conductivity too low, since the crystal has stiff bonds, with phonons up to 1639 cm⁻¹, and where such bonds swing, as in a molecular ion, this method can overstate four-phonon scattering.", "In its harmonic spectrum, by frozen waves, a mode at Γ or on the zone's boundary is too soft, beside the calculation's noise, to be sure of its frequency or that it's real."]}, "run_times": {"this_property": ["Drawing of randomly displaced supercells: 2 s on 4 vCPUs (AMD EPYC).", "r²SCAN+rVV10 single point, 62 runs: from 7 s (72 atoms, 4 k-points) to 37 s (120 atoms, 2×2×2 k-mesh) on 16 vCPUs (AMD EPYC), summing to 15 min.", "r²SCAN DFPT permittivity and Born charges with their ground state (24 atoms, 32 k-points, further k-points of its own for the field's response): 15 s on 16 vCPUs (AMD EPYC).", "phono3py and FourPhonon, phonon Boltzmann transport with three-phonon scattering and randomly sampled four-phonon processes, after a fit of force constants to given forces (24 atoms, 270 three-phonon q-points): 3.1 min on 16 vCPUs (Intel Xeon).", "Together these used 4.9 vCPU-hours."]}}